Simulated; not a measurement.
{"reaction": "TeMeCl → TeMe + Cl", "what": "Loss of Cl from chloro(methyl)tellurium as a radical, in the gas", "ligands": {"Me": "methyl"}, "about": "Each species is calculated as one uncharged molecule in vacuum, in its lowest form found, whatever its form in a real solid, liquid or vapour. Molecules are chosen to fill series, and some have never been made.", "series": ["Loss of Cl from MMeCl as a radical, in the gas", "Loss of X from TeMeX as a radical, in the gas", "Loss of Cl from TeClZ as a radical, in the gas"], "method": {"program": "The DFT code, in Gaussian basis sets, with all electrons and scalar relativity (X2C).", "structures": "Shapes, conformers and spins were searched with the learned potential OrbMol-v2. The lowest few of each spin were then relaxed in PBE0-D3(BJ), which also gave the harmonic vibrations. That used x2c-TZVPPall on C and H, and the energies' basis on other atoms.", "energies": "Single points on those structures, each with a search for lower electronic states, in x2c-TZVPPall (quadruple zeta from K on) with added diffuse functions, and with no counterpoise correction. Open shells are unrestricted, and so is a singlet where that lowers it. Each species has the spin that is lowest in ωB97M-V, which is the main method. ωB97M(2) is a double hybrid.", "CCSD(T)": "On restricted Hartree–Fock orbitals, in x2c-TZVPPall, plus MP2's change on going to x2c-QZVPPall with added diffuse functions. Hf to Hg instead have cc-pwCVTZ-PP and cc-pwCVQZ-PP, with core potentials. The valence is correlated, with any shells just under it, and the rest is frozen. It isn't extrapolated to a complete basis.", "thermal_terms": "An ideal gas at 1 bar, of rigid rotors with PBE0-D3(BJ)'s unscaled harmonic vibrations. The entropy of modes under about 100 cm⁻¹ is damped by Grimme's formula. Only one conformer counts, so entropies and free energies of floppy molecules are rough. All the methods share these terms, and the spin–orbit shift.", "charges_and_bond_orders": "Intrinsic charges and spin populations come from the DFT code's own form of intrinsic atomic orbitals, and bond orders are Wiberg–Mayer indices in similar orbitals.", "spin_orbit_coupling": "Its shift is that of self-consistent two-component PBE0, in a triple-zeta basis with spin–orbit core potentials on heavy atoms. A light degenerate radical has its first-order lowering instead, and a free F, Cl or Br atom has its hydride's shift plus that lowering (an atom's from the DFT code's built-in PBE atom)."}, "check_against_measurements": "On 36 measured main-group bond enthalpies (nearly all to H, halogens or alkyls, and none of them to Ga or In), ωB97M-V is off by a mean of 10 kJ/mol (3.1%), and passes the marks that were set beforehand. Its changes between like molecules are 18% off, and 40 of the 40 clear ones have the right sign. The other methods' mean errors are PBE0-D3(BJ) 4.7% on 39, r²SCAN-D4 5.4% on 39, ωB97M(2) 3.3%, CCSD(T) 3.3% on 38. Cases that the two ωB97M functionals were probably fitted to don't count for those.", "check_of_the_search": "Of 139 random reactions that were searched again, with 2.5 times the effort and other random starts, 0 of 263 species and 2 of 32 saddles came out over 4 kJ/mol lower. The largest fall in a barrier was 41 kJ/mol (13%). The reaction enthalpies moved by a mean of 0.1 kJ/mol (0.04%). That leaves out 1 whose repeat hadn't ended.", "doubts": ["TeMe has a degenerate ground state, whose spin–orbit lowering (about 22 kJ/mol to first order) is treated only roughly, and may be missed in part or wholly. Every method shares that error."], "products_less_reactants": {"enthalpy_at_298_K_kJ_per_mol": {"ωB97M-V": 256.9, "PBE0-D3(BJ)": 260.9, "r²SCAN-D4": 258.9, "ωB97M(2)": 257.3, "CCSD(T)": 250.2}, "agreement": "The 5 values agree on its sign. They span 11 kJ/mol, or 4% of ωB97M-V's.", "its_parts_kJ_per_mol": {"ωB97M-V electronic energy": 286.8, "spin–orbit shift": -25.0, "PBE0-D3(BJ) zero-point energy": -7.5, "heating to 298 K": 2.5}, "PBE0-D3(BJ)_entropy_at_298_K_J_per_mol_K": 113, "ωB97M-V_Gibbs_energy_at_1_bar_kJ_per_mol": {"298 K": 223, "500 K": 200, "700 K": 176}, "D3(BJ)_dispersion's_part_of_PBE0's_value_kJ_per_mol": 5.5}, "the_broken_bond_in_PBE0-D3(BJ)": {"ligand": "Cl", "distances_Å": {"Te–Cl": 2.338}, "bond_order": 0.88, "relaxed_force_constant_N_per_m": 232, "ligand's_intrinsic_charge_e": -0.33, "ligand's_Bader_charge_e": -0.48, "electronic_energy_to_part_the_unrelaxed_fragments_kJ_per_mol": 291, "their_relaxation_afterwards_kJ_per_mol": {"the rest": 0, "the ligand": 0}}, "ceilings_on_the_rate": {"method": "A rough ceiling, as no path was searched: the equilibrium constant, times the rate at which the two products would rejoin if every collision of hard spheres 5 Å across did so, and at most kT/h. A barrier to rejoining, a change of spin or the need to line up makes the real rate lower, perhaps by powers of ten. It's the forward rate alone, in the high-pressure limit, so a small molecule at a reactor's pressure can be far slower, and a surface far faster. The rates aren't checked against measurements, and an error of 10 kJ/mol changes one 8-fold at 300 °C. The methods share their entropies, whose error can be tenfold too, and isn't in the spread.", "200 °C": {"log10_of_the_rate_per_s": {"ωB97M-V": -12.5, "PBE0-D3(BJ)": -13.0, "r²SCAN-D4": -12.7, "ωB97M(2)": -12.6, "CCSD(T)": -11.8}, "spread_across_methods_in_powers_of_ten": 1.2, "in_ωB97M-V": {"set_by": "the products' parting", "ΔH_kJ_per_mol": 257, "log10_of_the_prefactor_of_exp(−ΔH/RT)_per_s": 15.9}}, "300 °C": {"log10_of_the_rate_per_s": {"ωB97M-V": -7.6, "PBE0-D3(BJ)": -8.0, "r²SCAN-D4": -7.8, "ωB97M(2)": -7.6, "CCSD(T)": -7.0}, "spread_across_methods_in_powers_of_ten": 1.0, "in_ωB97M-V": {"set_by": "the products' parting", "ΔH_kJ_per_mol": 257, "log10_of_the_prefactor_of_exp(−ΔH/RT)_per_s": 15.9}}, "400 °C": {"log10_of_the_rate_per_s": {"ωB97M-V": -4.1, "PBE0-D3(BJ)": -4.4, "r²SCAN-D4": -4.3, "ωB97M(2)": -4.2, "CCSD(T)": -3.6}, "spread_across_methods_in_powers_of_ten": 0.8, "in_ωB97M-V": {"set_by": "the products' parting", "ΔH_kJ_per_mol": 258, "log10_of_the_prefactor_of_exp(−ΔH/RT)_per_s": 15.9}}}, "species": [{"species": "TeMeCl", "name": "chloro(methyl)tellurium", "formula": "CH3ClTe", "spin": "singlet", "starts_relaxed": {"by the learned potential": 24, "by DFT, until clearly higher": 3}, "in_PBE0-D3(BJ)": {"bonds_to_the_centre": [{"ligand": "Me", "count": 1, "distances_Å": {"Te–C": 2.126}, "bond_order": 1.0, "relaxed_force_constant_N_per_m": 222, "ligand's_intrinsic_charge_e": -0.12}, {"ligand": "Cl", "count": 1, "distances_Å": {"Te–Cl": 2.338}, "bond_order": 0.88, "relaxed_force_constant_N_per_m": 232, "ligand's_intrinsic_charge_e": -0.33}], "angles_degrees": {"C–Te–Cl": [95]}, "centre's_charge_e": {"intrinsic": 0.45, "Bader": 0.66}, "dipole_moment_D": 2.45, "highest_filled_level_eV": -6.2, "orbital_gap_eV": 3.99, "zero_point_energy_kJ_per_mol": 98.6, "entropy_at_298_K_J_per_mol_K": 314, "strongest_harmonic_infrared_bands_[cm⁻¹,km/mol]": [[376, 27], [834, 8], [852, 5], [1436, 6], [1459, 10]], "atoms_Å": "Te 0.000 0.000 0.000; C -0.308 -0.203 -2.093; H -1.374 -0.216 -2.303; H 0.189 0.611 -2.613; H 0.139 -1.156 -2.377; Cl -1.065 2.075 0.164"}}, {"species": "TeMe", "name": "methyltellurium", "formula": "CH3Te", "spin": "doublet", "⟨S²⟩_in_ωB97M-V": 0.753, "starts_relaxed": {"by the learned potential": 16, "by DFT, until clearly higher": 3}, "in_PBE0-D3(BJ)": {"bonds_to_the_centre": [{"ligand": "Me", "count": 1, "distances_Å": {"Te–C": 2.135}, "bond_order": 1.03, "relaxed_force_constant_N_per_m": 219, "ligand's_intrinsic_charge_e": -0.12}], "centre's_charge_e": {"intrinsic": 0.12, "Bader": 0.19}, "centre's_intrinsic_spin_population": 1.0, "dipole_moment_D": 1.29, "highest_filled_level_eV": -5.91, "orbital_gap_eV": 2.19, "zero_point_energy_kJ_per_mol": 91.1, "entropy_at_298_K_J_per_mol_K": 263, "strongest_harmonic_infrared_bands_[cm⁻¹,km/mol]": [[441, 16], [544, 4], [1250, 7], [1456, 10], [3070, 5]], "atoms_Å": "Te 0.000 0.000 0.000; C -0.967 1.304 1.387; H -1.546 2.053 0.854; H -0.231 1.764 2.041; H -1.639 0.683 1.980"}}, {"species": "Cl", "name": "chlorine atom", "formula": "Cl", "smiles": "[Cl]", "spin": "doublet", "⟨S²⟩_in_ωB97M-V": 0.752}], "run_times": ["search over shapes, conformers and spins, with the learned potential OrbMol-v2, 2 runs (5 to 6 atoms): 19 to 25 s each on 4 vCPUs (AMD EPYC).", "PBE0-D3(BJ) relaxations and vibrations, in the DFT code, 3 runs (1 to 6 atoms): 5 to 190 s each on 4 vCPUs (AMD EPYC, Intel Xeon).", "single points in four functionals, with PBE0's charges and bond orders, in the DFT code, 3 runs (1 to 6 atoms): 7 to 101 s each on 4 vCPUs (AMD EPYC, Intel Xeon).", "PBE0 single points without and with spin–orbit coupling, in the DFT code, 3 runs (2 to 6 atoms): 3 to 15 s each on 4 vCPUs (AMD EPYC).", "CCSD(T) in a triple-zeta basis, and MP2 in a quadruple-zeta one, in the DFT code, 2 runs (5 to 6 atoms): 18 to 40 s each on 8 vCPUs (AMD EPYC).", "CCSD(T) in a triple-zeta basis, and MP2 in a quadruple-zeta one, in the DFT code (1 atoms): 4 s on 4 vCPUs (AMD EPYC).", "PBE0-D3(BJ) single points of the two unrelaxed fragments, in the DFT code (5 atoms): 12 s on 4 vCPUs (AMD EPYC)."]}